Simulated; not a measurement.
{"formula": "CaNiO(AsO4)", "space_group": "P2_12_12_1", "property": "effective masses", "method": {"name": "r²SCAN+U without spin–orbit coupling or phonons, as the bare bands' conductivity masses, averaged over each edge's carriers at 300 K", "program": "The DFT code and BoltzTraP2 26.3.1"}, "notes": ["A carrier's mass is the harmonic mean over directions.", "The distance to the next band is the least at one k-point, among the states within 0.1 eV of the edge.", "A density-of-states mass is that of one band with both spins which would hold as many carriers.", "The moments are held in their order, which a real crystal may have lost at 300 K. Another order, even of nearly the same energy, can halve or double a heavy mass.", "Values are capped at 50 mₑ. A heavier mass is only rough, and the interpolation's noise can make it far too light.", "These masses can depend strongly on the U, and with the same U two codes differed by a quarter in one of our tests. Real carriers in such a crystal may hop as small polarons, which are left out.", "Coordinates of k are in the reciprocal axes of the conventional cell.", "The remaining notes are on the crystal's structure and ground state.", "In our tests on oxides, the gap in r²SCAN with a U missed measured ones by 0.5 eV on average, and was about as often too wide as too narrow.", "r²SCAN+U can choose the wrong magnetic order, or give one to a crystal that really has none."], "caution": "Some of these results are doubtful; see the notes after them.", "values": {"electron_mass_mₑ": 0.85, "electron_masses_by_direction_mₑ": {"along a": 0.62, "along c": 0.87, "along b": 1.3}, "electron_density_of_states_mass_mₑ": 0.85, "effective_density_of_conduction_states_at_300_K_per_cm3": 2e+19, "conduction_bottom_at": "zone-boundary point k = (0.5, 0, 0.5)", "distance_to_the_next_conduction_band_of_its_spin_eV": 0.0, "distance_to_the_conduction_bottom_of_the_other_spin_eV": 1.78, "hole_mass_mₑ": 6.2, "hole_masses_by_direction_mₑ": {"along a": 2.2, "along c": "over 50", "along b": "over 50"}, "hole_density_of_states_mass_mₑ": 7.2, "effective_density_of_valence_states_at_300_K_per_cm3": 4.9e+20, "valence_top_at": "Γ", "distance_to_the_next_valence_band_of_its_spin_eV": 0.0, "distance_to_the_valence_top_of_the_other_spin_eV": 0.1}, "structure": {"cell": {"a": 5.77, "b": 7.459, "c": 8.757}, "sites": [["Ca", "4a", 0.0275, 0.1617, 0.1639], ["Ni", "4a", 0.2465, 0.2545, 0.5034], ["As", "4a", 0.0159, 0.5962, 0.7025], ["O", "4a", 0.0016, 0.1274, 0.4232], ["O", "4a", 0.0092, 0.9123, 0.9132], ["O", "4a", 0.0772, 0.7648, 0.5825], ["O", "4a", 0.2429, 0.1209, 0.7072], ["O", "4a", 0.2467, 0.4157, 0.317]], "relaxed_in": "r²SCAN+U (U = 2.4 eV on Ni)", "starting_structure": "a calculated one from the Alexandria database"}, "ground_state": {"method": "r²SCAN+U", "program": "dft", "energy_above_hull_meV_per_atom": 55, "magnetic_order": "ferromagnetic"}, "notes_on_the_results": {"notes": ["Two bands of one spin meet at the conduction bottom, to within 5 meV.", "Holes, whose edge lies at Γ: 2.19 mₑ along a, 64 along c and 94 along b, with a harmonic mean of 6.20. Their density-of-states mass, that of one band with both spins which would hold as many carriers as all their valleys do, is 7.22 mₑ. At the edge's own wavevector, the next band of its spin lies 0.04 eV lower. Among the states within 0.1 eV of the edge, that vertical distance falls to zero. The other spin's edge lies about 0.10 eV lower.", "The gap of these bands, 0.37 eV, is well under HSE06's, 1.85, but HSE06 can overstate the gaps of such compounds, so either may be the nearer.", "The real crystal may be a metal, without these band edges."], "on_the_method": {"known_error": "We have no test on magnets or on bands as narrow as its holes', whose masses depend strongly on the functional and the U, and whose real carriers often hop as small polarons."}}, "run_times": {"this_property": ["r²SCAN+U single point with band energies, 6 runs (32 atoms, 128 k-points, spin-polarised): from 46 s (bands at 1 k-point) to 4.5 min (bands at 320 k-points) on 16 vCPUs (AMD EPYC), summing to 16 min.", "BoltzTraP2, band interpolation and Boltzmann transport (32 atoms, 10 bands, 325 irreducible k-points): 3 s on 4 vCPUs (AMD EPYC).", "Together these used 4.3 vCPU-hours."]}}